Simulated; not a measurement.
{"pair": "Mg–Te", "atomic_numbers": [12, 52], "series": ["Short-range repulsion between Mg and another atom", "Short-range repulsion between Te and another atom"], "about": "The energy of two neutral atoms as they're pushed together, over that of the separate atoms in the same method. It sets how an ion scatters and slows in plasma etching, sputtering and implantation. Each value is that of the lowest electronic state found with the nuclei at rest. A real collision can be too fast to stay in that state, and can eject electrons, and in a solid the neighbours change the last few eV.", "method": "All-electron calculations in PySCF, spin-unrestricted, with scalar relativity (spin-free X2C), Gaussian nuclei, density fitting and no spin–orbit coupling. The basis is Dyall's uncontracted all-electron triple-zeta one, to which we added even-tempered diffuse functions, and d and f functions in its gaps. It has no counterpoise correction. Of the functionals, r²SCAN is the main one, and only ωB97M-V has a term for dispersion.", "search": "At each distance r²SCAN searched the spins and the numbers of filled σ, π, δ and φ orbitals, in the like double-zeta basis, with real orbitals and the symmetry C2v. It moved one electron at a time, tried the neighbouring distances' configurations and orbitals, and tried opposite spins on the two atoms. The other methods ranked up to twelve of its configurations within 2 eV of its lowest, in that basis. Its own lowest few and each of theirs were then run in the triple-zeta basis, where each method gives its lowest. They all start from r²SCAN's orbitals, so they can miss a state that it puts higher or lacks, as where Hartree–Fock would part the two spins further, or slide into another of the same symmetry. No solution's stability was tested, so one may be a saddle point, and too high. For each free atom, up to eight within 2 eV were run in every method. A d-block atom was also run from every high-spin filling of its s and d orbitals, and of their hybrids. Under about 100 eV, Hartree–Fock then made a like search of its own for the pair, and gives the lower of its two results. MP2 and CCSD(T) weren't run on that search's states.", "correlated_methods": "CCSD(T) is unrestricted MP2 in the triple-zeta basis, plus the difference between CCSD(T) and MP2 in the double-zeta one, without its highest empty orbitals. For the pair it's the lowest over the configurations that are lowest in r²SCAN, ωB97M-V or MP2. A run with an amplitude over 0.6 has broken down, and isn't counted, for the pair or for an atom. CCSD(T) also needs the same Hartree–Fock determinant in both bases. So under 100 eV it isn't given where a jump in the difference between their MP2 correlation energies suggests otherwise, as at about 0.2% of points. MP2 and CCSD(T) correlate the outer 34 of the 64 electrons, and are given only at distances where a gap still lies between those and the rest. In MP2 tests of four heavy pairs that freeze shallow shells, that raised the repulsion by up to 4% at 20 to 110 eV, and by up to 16% at a few eV.", "formulas": "ZBL, Kr–C and Molière aren't calculations of this pair. They're the general screened Coulomb formulas that simulators of sputtering and implantation use, with the last two on Firsov's screening length, as in SDTrimSP's manual (Mutzke et al., report IPP 2019-02).", "numerical_checks": "A sample of 89 pairs was searched again, about twice as widely. Atoms with open d shells are the hardest to search, and there is one such atom in 39 of those pairs, and two in 14. Of the sample's 1845 distances, the second search was over 0.05 eV lower at 5 (at worst by 0.08 eV, for Mg–La at 2.2 Å, or 4% of its energy of 2.11 eV), and the first at 4 (at worst by 0.12 eV, for Br–Zr at 2 Å, or 7.1% of its energy of -1.67 eV). At 24 test geometries of 12 pairs, a much finer grid, exact integrals on the same density, and dropping fewer nearly dependent functions each moved r²SCAN's repulsion by at most 0.004 eV, and at most 0.7%.", "lab_check": "This sort of pair hasn't been checked against measurements, which we have only for pairs of noble gases. Pairs of noble gases missed our check against 26 curves of 14 pairs, which were fitted to the scattering of fast beams between 1954 and 1974, and mostly come from one review (Leonas, Sov. Phys. Usp. 15, 266 (1973)). At the middles of those curves, from 0.4 to 78 eV, r²SCAN's closest approach is off by a mean 5.4% (the mark was 5%, the signed mean is +3.7% and the worst 13%), CCSD(T)'s by 5.4% and the ZBL formula's by 9.7%. In its changes between pairs, of a mean 0.61 Å, r²SCAN is off by 21% (the mark was a third), with the right sign in 219 of the 222 over 0.1 Å.", "doubts": ["Some of these results are doubtful; see the notes after them."], "free_atoms_in_r²SCAN": {"Mg": {"spin": 0, "highest_filled_level_eV": -4.82}, "Te": {"spin": 2, "highest_filled_level_eV": -5.5}}, "energies_eV": [{"distance_Å": 0.2, "r²SCAN": 11004.8, "LDA": 10984.5, "PBE0": 11001.3, "ωB97M-V": 11005.9, "Hartree–Fock": 11020.7, "MP2": 11010.4, "CCSD(T)": 11012.3, "ZBL": 11101.7, "Kr–C": 10808.3, "Molière": 10513.1}, {"distance_Å": 0.25, "r²SCAN": 6786.6, "LDA": 6768.9, "PBE0": 6784.1, "ωB97M-V": 6787.8, "Hartree–Fock": 6800.4, "MP2": 6790.5, "CCSD(T)": 6792.6, "ZBL": 6842.4, "Kr–C": 6706.6, "Molière": 6675.4}, {"distance_Å": 0.3, "r²SCAN": 4515.2, "LDA": 4500.2, "PBE0": 4513.1, "ωB97M-V": 4516.7, "Hartree–Fock": 4527.4, "MP2": 4518.6, "CCSD(T)": 4519.9, "ZBL": 4463.9, "Kr–C": 4404.3, "Molière": 4527.5}, {"distance_Å": 0.35, "r²SCAN": 3149.5, "LDA": 3136.4, "PBE0": 3147.9, "ωB97M-V": 3151.1, "Hartree–Fock": 3161.7, "MP2": 3153.0, "CCSD(T)": 3154.2, "ZBL": 3037.7, "Kr–C": 3011.0, "Molière": 3214.3}, {"distance_Å": 0.4, "r²SCAN": 2232.8, "LDA": 2221.6, "PBE0": 2231.4, "ωB97M-V": 2234.2, "Hartree–Fock": 2241.8, "MP2": 2235.4, "CCSD(T)": 2236.4, "ZBL": 2136.5, "Kr–C": 2122.5, "Molière": 2357.1}, {"distance_Å": 0.45, "r²SCAN": 1612.0, "LDA": 1602.9, "PBE0": 1610.8, "ωB97M-V": 1613.2, "Hartree–Fock": 1619.4, "MP2": 1613.9, "CCSD(T)": 1614.4, "ZBL": 1543.2, "Kr–C": 1533.2, "Molière": 1769.6}, {"distance_Å": 0.5, "r²SCAN": 1192.2, "LDA": 1184.2, "PBE0": 1191.2, "ωB97M-V": 1193.3, "Hartree–Fock": 1198.8, "MP2": 1193.7, "CCSD(T)": 1194.2, "ZBL": 1139.1, "Kr–C": 1130.3, "Molière": 1351.9}, {"distance_Å": 0.6, "r²SCAN": 698.8, "LDA": 691.6, "PBE0": 697.8, "ωB97M-V": 699.4, "Hartree–Fock": 704.7, "MP2": 699.4, "CCSD(T)": 700.0, "ZBL": 653.5, "Kr–C": 645.1, "Molière": 818.5}, {"distance_Å": 0.7, "r²SCAN": 434.9, "LDA": 429.3, "PBE0": 434.5, "ωB97M-V": 435.8, "Hartree–Fock": 441.9, "MP2": 435.3, "CCSD(T)": 436.3, "ZBL": 395.0, "Kr–C": 387.6, "Molière": 512.5}, {"distance_Å": 0.8, "r²SCAN": 269.6, "LDA": 265.3, "PBE0": 269.3, "ωB97M-V": 270.2, "Hartree–Fock": 274.8, "MP2": 269.5, "CCSD(T)": 270.4, "ZBL": 248.1, "Kr–C": 242.1, "Molière": 328.3}, {"distance_Å": 0.9, "r²SCAN": 167.2, "LDA": 164.0, "PBE0": 167.1, "ωB97M-V": 167.8, "Hartree–Fock": 170.8, "MP2": 166.9, "CCSD(T)": 167.5, "ZBL": 160.6, "Kr–C": 155.7, "Molière": 213.8}, {"distance_Å": 1.0, "r²SCAN": 106.1, "LDA": 103.6, "PBE0": 106.1, "ωB97M-V": 106.6, "Hartree–Fock": 108.9, "MP2": 105.6, "CCSD(T)": 106.2, "ZBL": 106.5, "Kr–C": 102.5, "Molière": 141.1}, {"distance_Å": 1.1, "r²SCAN": 69.27, "LDA": 67.3, "PBE0": 69.36, "ωB97M-V": 69.74, "Hartree–Fock": 71.75, "MP2": 68.87, "CCSD(T)": 69.38, "ZBL": 72.07, "Kr–C": 68.64, "Molière": 94.0}, {"distance_Å": 1.2, "r²SCAN": 46.5, "LDA": 44.83, "PBE0": 46.63, "ωB97M-V": 46.93, "Hartree–Fock": 48.79, "MP2": 46.15, "CCSD(T)": 46.63, "ZBL": 49.67, "Kr–C": 46.6, "Molière": 63.17}, {"distance_Å": 1.3, "r²SCAN": 31.8, "LDA": 30.34, "PBE0": 31.95, "ωB97M-V": 32.19, "Hartree–Fock": 33.99, "MP2": 31.5, "CCSD(T)": 31.97, "ZBL": 34.78, "Kr–C": 31.98, "Molière": 42.75}, {"distance_Å": 1.4, "r²SCAN": 21.87, "LDA": 20.55, "PBE0": 22.01, "ωB97M-V": 22.24, "Hartree–Fock": 24.0, "MP2": 21.61, "CCSD(T)": 22.06, "ZBL": 24.72, "Kr–C": 22.14, "Molière": 29.1}, {"distance_Å": 1.5, "r²SCAN": 14.88, "LDA": 13.68, "PBE0": 15.01, "ωB97M-V": 15.24, "Hartree–Fock": 16.94, "MP2": 14.65, "CCSD(T)": 15.09, "ZBL": 17.81, "Kr–C": 15.43, "Molière": 19.91}, {"distance_Å": 1.6, "r²SCAN": 9.826, "LDA": 8.725, "PBE0": 9.942, "ωB97M-V": 10.17, "Hartree–Fock": 11.81, "MP2": 9.615, "CCSD(T)": 10.04, "ZBL": 13.0, "Kr–C": 10.82, "Molière": 13.69}, {"distance_Å": 1.8, "r²SCAN": 3.447, "LDA": 2.538, "PBE0": 3.557, "ωB97M-V": 3.795, "Hartree–Fock": 5.263, "MP2": 3.3, "CCSD(T)": 3.689, "ZBL": 7.155, "Kr–C": 5.392, "Molière": 6.538}, {"distance_Å": 2.0, "r²SCAN": 0.202, "LDA": -0.545, "PBE0": 0.325, "ωB97M-V": 0.576, "Hartree–Fock": 1.895, "MP2": 0.121, "CCSD(T)": 0.472, "ZBL": 4.096, "Kr–C": 2.725, "Molière": 3.162}, {"distance_Å": 2.2, "r²SCAN": -1.233, "LDA": -1.868, "PBE0": -1.096, "ωB97M-V": -0.829, "Hartree–Fock": 0.391, "MP2": -1.258, "CCSD(T)": -0.944, "ZBL": 2.42, "Kr–C": 1.392, "Molière": 1.545}, {"distance_Å": 2.4, "r²SCAN": -1.667, "LDA": -2.238, "PBE0": -1.524, "ωB97M-V": -1.242, "Hartree–Fock": -0.554, "MP2": -1.647, "CCSD(T)": -1.373, "ZBL": 1.467, "Kr–C": 0.718, "Molière": 0.761}], "closest_approach": {"about": "The turning point of a head-on collision with that energy in the centre-of-mass frame, by interpolating each method's energies.", "values": [{"energy_eV": 1, "distance_Å": {"r²SCAN": 1.934, "LDA": 1.881, "PBE0": 1.943, "ωB97M-V": 1.962, "Hartree–Fock": 2.106, "MP2": 1.927, "CCSD(T)": 1.954, "ZBL": 2.559, "Kr–C": 2.3, "Molière": 2.323}, "formulas'_errors_in_%_of_r²SCAN's_distance": {"ZBL": 32.3, "Kr–C": 18.9, "Molière": 20.1}, "of_the_methods_but_Hartree–Fock": {"spread_in_%_of_r²SCAN's_distance": 4.2, "against_ZBL": "all stop the atoms closer together"}}, {"energy_eV": 3, "distance_Å": {"r²SCAN": 1.821, "LDA": 1.779, "PBE0": 1.826, "ωB97M-V": 1.838, "Hartree–Fock": 1.916, "MP2": 1.814, "CCSD(T)": 1.832, "ZBL": 2.117, "Kr–C": 1.972, "Molière": 2.015}, "formulas'_errors_in_%_of_r²SCAN's_distance": {"ZBL": 16.3, "Kr–C": 8.3, "Molière": 10.7}, "of_the_methods_but_Hartree–Fock": {"spread_in_%_of_r²SCAN's_distance": 3.2, "against_ZBL": "all stop the atoms closer together"}}, {"energy_eV": 10, "distance_Å": {"r²SCAN": 1.596, "LDA": 1.571, "PBE0": 1.599, "ωB97M-V": 1.604, "Hartree–Fock": 1.643, "MP2": 1.591, "CCSD(T)": 1.601, "ZBL": 1.686, "Kr–C": 1.622, "Molière": 1.684}, "formulas'_errors_in_%_of_r²SCAN's_distance": {"ZBL": 5.6, "Kr–C": 1.7, "Molière": 5.5}, "of_the_methods_but_Hartree–Fock": {"spread_in_%_of_r²SCAN's_distance": 2.1, "against_ZBL": "all stop the atoms closer together"}}, {"energy_eV": 30, "distance_Å": {"r²SCAN": 1.316, "LDA": 1.303, "PBE0": 1.317, "ωB97M-V": 1.319, "Hartree–Fock": 1.336, "MP2": 1.313, "CCSD(T)": 1.317, "ZBL": 1.343, "Kr–C": 1.317, "Molière": 1.392}, "formulas'_errors_in_%_of_r²SCAN's_distance": {"ZBL": 2.1, "Kr–C": 0.1, "Molière": 5.8}, "of_the_methods_but_Hartree–Fock": {"spread_in_%_of_r²SCAN's_distance": 1.2, "against_ZBL": "all stop the atoms closer together"}}, {"energy_eV": 100, "distance_Å": {"r²SCAN": 1.013, "LDA": 1.008, "PBE0": 1.013, "ωB97M-V": 1.015, "Hartree–Fock": 1.02, "MP2": 1.012, "CCSD(T)": 1.014, "ZBL": 1.016, "Kr–C": 1.006, "Molière": 1.085}, "formulas'_errors_in_%_of_r²SCAN's_distance": {"ZBL": 0.2, "Kr–C": -0.7, "Molière": 7.0}, "of_the_methods_but_Hartree–Fock": {"spread_in_%_of_r²SCAN's_distance": 0.6, "against_ZBL": "all stop the atoms closer together"}}, {"energy_eV": 300, "distance_Å": {"r²SCAN": 0.778, "LDA": 0.774, "PBE0": 0.777, "ωB97M-V": 0.778, "Hartree–Fock": 0.782, "MP2": 0.778, "CCSD(T)": 0.778, "ZBL": 0.758, "Kr–C": 0.754, "Molière": 0.821}, "formulas'_errors_in_%_of_r²SCAN's_distance": {"ZBL": -2.5, "Kr–C": -3.1, "Molière": 5.5}, "of_the_methods_but_Hartree–Fock": {"spread_in_%_of_r²SCAN's_distance": 0.5, "against_ZBL": "all stop the atoms farther apart"}}, {"energy_eV": 1000, "distance_Å": {"r²SCAN": 0.531, "LDA": 0.53, "PBE0": 0.531, "ωB97M-V": 0.531, "Hartree–Fock": 0.532, "MP2": 0.531, "CCSD(T)": 0.532, "ZBL": 0.522, "Kr–C": 0.521, "Molière": 0.559}, "formulas'_errors_in_%_of_r²SCAN's_distance": {"ZBL": -1.7, "Kr–C": -1.9, "Molière": 5.2}, "of_the_methods_but_Hartree–Fock": {"spread_in_%_of_r²SCAN's_distance": 0.3, "against_ZBL": "all stop the atoms farther apart"}}, {"energy_eV": 3000, "distance_Å": {"r²SCAN": 0.3569, "LDA": 0.3563, "PBE0": 0.3569, "ωB97M-V": 0.357, "Hartree–Fock": 0.3575, "MP2": 0.3571, "CCSD(T)": 0.3572, "ZBL": 0.3517, "Kr–C": 0.3505, "Molière": 0.3607}, "formulas'_errors_in_%_of_r²SCAN's_distance": {"ZBL": -1.5, "Kr–C": -1.8, "Molière": 1.1}, "of_the_methods_but_Hartree–Fock": {"spread_in_%_of_r²SCAN's_distance": 0.2, "against_ZBL": "all stop the atoms farther apart"}}]}, "momentum_transfer_cross_section": {"about": "The classical scattering integral of 1 − cos θ over the impact area, at that energy in the centre-of-mass frame, by our own quadrature. A calculated curve counts only where it's positive, so the pair's attraction is left out. The nuclear stopping is the energy that the moving atom loses to one at rest, integrated over the impact area, and so is that area times half its loss in a head-on collision. It's for the elements' mean masses, and leaves out electronic stopping.", "values": [{"energy_eV": 100, "area_Å²": {"r²SCAN": 3.83, "LDA": 3.78, "PBE0": 3.83, "ωB97M-V": 3.83, "Hartree–Fock": 3.88, "MP2": 3.82, "CCSD(T)": 3.83, "ZBL": 3.85, "Kr–C": 3.77, "Molière": 4.32}, "formulas'_errors_in_%_of_r²SCAN's_area": {"ZBL": 0.7, "Kr–C": -1.4, "Molière": 13.1}, "nuclear_stopping": {"Mg on Te": {"energy_in_the_laboratory_eV": 119, "eV_Å²": {"r²SCAN": 122.0, "ZBL": 123.0}}, "Te on Mg": {"energy_in_the_laboratory_eV": 625, "eV_Å²": {"r²SCAN": 643.0, "ZBL": 647.0}}}}, {"energy_eV": 300, "area_Å²": {"r²SCAN": 2.29, "LDA": 2.27, "PBE0": 2.29, "ωB97M-V": 2.29, "Hartree–Fock": 2.31, "MP2": 2.29, "CCSD(T)": 2.29, "ZBL": 2.22, "Kr–C": 2.19, "Molière": 2.59}, "formulas'_errors_in_%_of_r²SCAN's_area": {"ZBL": -3.1, "Kr–C": -4.4, "Molière": 12.9}, "nuclear_stopping": {"Mg on Te": {"energy_in_the_laboratory_eV": 357, "eV_Å²": {"r²SCAN": 220.0, "ZBL": 213.0}}, "Te on Mg": {"energy_in_the_laboratory_eV": 1875, "eV_Å²": {"r²SCAN": 1150.0, "ZBL": 1120.0}}}}, {"energy_eV": 1000, "area_Å²": {"r²SCAN": 1.16, "LDA": 1.15, "PBE0": 1.16, "ωB97M-V": 1.16, "Hartree–Fock": 1.16, "MP2": 1.16, "CCSD(T)": 1.16, "ZBL": 1.1, "Kr–C": 1.09, "Molière": 1.29}, "formulas'_errors_in_%_of_r²SCAN's_area": {"ZBL": -4.9, "Kr–C": -5.6, "Molière": 11.1}, "nuclear_stopping": {"Mg on Te": {"energy_in_the_laboratory_eV": 1190, "eV_Å²": {"r²SCAN": 371.0, "ZBL": 353.0}}, "Te on Mg": {"energy_in_the_laboratory_eV": 6250, "eV_Å²": {"r²SCAN": 1950.0, "ZBL": 1850.0}}}}, {"energy_eV": 3000, "area_Å²": {"r²SCAN": 0.544, "LDA": 0.542, "PBE0": 0.544, "ωB97M-V": 0.545, "Hartree–Fock": 0.546, "MP2": 0.545, "CCSD(T)": 0.545, "ZBL": 0.526, "Kr–C": 0.523, "Molière": 0.58}, "formulas'_errors_in_%_of_r²SCAN's_area": {"ZBL": -3.4, "Kr–C": -3.9, "Molière": 6.6}, "nuclear_stopping": {"Mg on Te": {"energy_in_the_laboratory_eV": 3571, "eV_Å²": {"r²SCAN": 523.0, "ZBL": 505.0}}, "Te on Mg": {"energy_in_the_laboratory_eV": 18750, "eV_Å²": {"r²SCAN": 2740.0, "ZBL": 2650.0}}}}]}, "electronic_states": {"about": "In r²SCAN. The screening is the energy as a share of the bare nuclei's repulsion. The spin is the excess of electrons with one spin over those with the other, or 2S. Where S² is well over S(S + 1), the determinant mixes several spin states, and its spin needn't be the true ground state's. Other methods' spins are given where their lowest configuration's differs. A dipole is positive if the second atom's end is. The next configuration's energy is over the lowest's, and is given only where one that was run lies within 1 eV. It has to differ in its numbers of σ, π, δ or φ electrons, or of doubly filled orbitals.", "values": [{"distance_Å": 0.2, "screening": 0.245, "electrons": "24 σ, 28 π, 12 δ", "spin": 0, "S²": 0.0, "highest_filled_level_eV": -2.43, "dipole_D": -1.91, "starts_tried": 13}, {"distance_Å": 0.25, "screening": 0.189, "electrons": "24 σ, 28 π, 12 δ", "spin": 0, "S²": 0.0, "highest_filled_level_eV": -2.41, "dipole_D": -2.74, "spin_in_other_methods": {"Hartree–Fock": 2}, "next_configuration_eV": 0.65, "starts_tried": 13}, {"distance_Å": 0.3, "screening": 0.151, "electrons": "26 σ, 28 π, 10 δ", "spin": 2, "S²": 2.01, "highest_filled_level_eV": -5.45, "dipole_D": 0.93, "starts_tried": 13}, {"distance_Å": 0.35, "screening": 0.123, "electrons": "26 σ, 28 π, 10 δ", "spin": 2, "S²": 2.0, "highest_filled_level_eV": -2.24, "dipole_D": -0.14, "starts_tried": 17}, {"distance_Å": 0.4, "screening": 0.0994, "electrons": "26 σ, 28 π, 10 δ", "spin": 2, "S²": 2.01, "highest_filled_level_eV": 0.33, "dipole_D": 0.0, "next_configuration_eV": 0.37, "starts_tried": 19}, {"distance_Å": 0.45, "screening": 0.0807, "electrons": "26 σ, 29 π, 9 δ", "spin": 2, "S²": 2.01, "highest_filled_level_eV": -1.91, "dipole_D": -1.5, "starts_tried": 22}, {"distance_Å": 0.5, "screening": 0.0663, "electrons": "27 σ, 29 π, 8 δ", "spin": 2, "S²": 2.01, "highest_filled_level_eV": -2.65, "dipole_D": -0.54, "next_configuration_eV": 0.49, "starts_tried": 17}, {"distance_Å": 0.6, "screening": 0.0467, "electrons": "28 σ, 28 π, 8 δ", "spin": 0, "S²": 0.25, "highest_filled_level_eV": -2.87, "dipole_D": 3.77, "spin_in_other_methods": {"Hartree–Fock": 2}, "next_configuration_eV": 0.07, "starts_tried": 16}, {"distance_Å": 0.7, "screening": 0.0339, "electrons": "28 σ, 28 π, 8 δ", "spin": 0, "S²": 0.0, "highest_filled_level_eV": -5.19, "dipole_D": 1.41, "starts_tried": 7}, {"distance_Å": 0.8, "screening": 0.024, "electrons": "28 σ, 28 π, 8 δ", "spin": 0, "S²": 0.0, "highest_filled_level_eV": -6.05, "dipole_D": 0.37, "starts_tried": 6}, {"distance_Å": 0.9, "screening": 0.0168, "electrons": "28 σ, 28 π, 8 δ", "spin": 0, "S²": 0.0, "highest_filled_level_eV": -6.17, "dipole_D": -0.38, "starts_tried": 5}, {"distance_Å": 1.0, "screening": 0.0118, "electrons": "28 σ, 28 π, 8 δ", "spin": 0, "S²": 0.0, "highest_filled_level_eV": -6.22, "dipole_D": -0.93, "starts_tried": 5}, {"distance_Å": 1.1, "screening": 0.00848, "electrons": "28 σ, 28 π, 8 δ", "spin": 0, "S²": 0.0, "highest_filled_level_eV": -6.2, "dipole_D": -1.32, "starts_tried": 5}, {"distance_Å": 1.2, "screening": 0.00621, "electrons": "28 σ, 28 π, 8 δ", "spin": 0, "S²": 0.0, "highest_filled_level_eV": -6.15, "dipole_D": -1.68, "starts_tried": 5}, {"distance_Å": 1.3, "screening": 0.0046, "electrons": "28 σ, 28 π, 8 δ", "spin": 0, "S²": 0.0, "highest_filled_level_eV": -6.12, "dipole_D": -2.1, "starts_tried": 5}, {"distance_Å": 1.4, "screening": 0.00341, "electrons": "28 σ, 28 π, 8 δ", "spin": 0, "S²": 0.0, "highest_filled_level_eV": -6.12, "dipole_D": -2.63, "starts_tried": 6}, {"distance_Å": 1.5, "screening": 0.00248, "electrons": "28 σ, 28 π, 8 δ", "spin": 0, "S²": 0.0, "highest_filled_level_eV": -6.15, "dipole_D": -3.23, "starts_tried": 6}, {"distance_Å": 1.6, "screening": 0.00175, "electrons": "28 σ, 28 π, 8 δ", "spin": 0, "S²": 0.0, "highest_filled_level_eV": -6.22, "dipole_D": -3.86, "starts_tried": 7}, {"distance_Å": 1.8, "screening": 0.000691, "electrons": "28 σ, 28 π, 8 δ", "spin": 0, "S²": 0.0, "highest_filled_level_eV": -5.73, "dipole_D": -4.99, "starts_tried": 8}, {"distance_Å": 2.0, "screening": 4.49e-05, "electrons": "28 σ, 28 π, 8 δ", "spin": 0, "S²": 0.0, "highest_filled_level_eV": -5.34, "dipole_D": -5.84, "starts_tried": 8}, {"distance_Å": 2.2, "screening": -0.000302, "electrons": "28 σ, 28 π, 8 δ", "spin": 0, "S²": 0.0, "highest_filled_level_eV": -5.06, "dipole_D": -6.44, "next_configuration_eV": 0.95, "starts_tried": 8}, {"distance_Å": 2.4, "screening": -0.000445, "electrons": "28 σ, 28 π, 8 δ", "spin": 0, "S²": 0.0, "highest_filled_level_eV": -4.87, "dipole_D": -6.86, "spin_in_other_methods": {"Hartree–Fock": 2}, "next_configuration_eV": 0.46, "starts_tried": 11}]}, "convergence_with_the_basis": [{"distance_Å": 0.35, "r²SCAN_eV": {"double_zeta": 3183.1, "triple_zeta": 3149.5, "quadruple_zeta": 3143.0}, "triple_over_quadruple_in_%": 0.2}, {"distance_Å": 0.8, "r²SCAN_eV": {"double_zeta": 271.9, "triple_zeta": 269.6, "quadruple_zeta": 269.3}, "triple_over_quadruple_in_%": 0.1}, {"distance_Å": 1.3, "r²SCAN_eV": {"double_zeta": 32.07, "triple_zeta": 31.8, "quadruple_zeta": 31.74}, "triple_over_quadruple_in_%": 0.2}, {"distance_Å": 1.8, "r²SCAN_eV": {"double_zeta": 3.461, "triple_zeta": 3.447, "quadruple_zeta": 3.437}, "triple_over_quadruple_in_%": 0.3}], "against_VASP": {"about": "How close VASP's PAW files can come. These are other runs than those above: r²SCAN without spin and with Fermi smearing of 0.3 eV, for the pair and its atoms, so that both codes treat spin and occupations alike. The values are free energies. VASP had its PBE-made files, a cubic box of 11 Å and the stated cutoff. Its error is against PySCF with all electrons, and includes those of its frozen cores, its overlapping spheres, its cutoff and its box, and that of PySCF's basis. The box's reached 3.5% in tests with Cs, at 3 eV. VASP's error is given as a percentage only where the all-electron repulsion is over 3 eV. A null is a run that didn't converge or finish, as VASP's may not where its spheres overlap far.", "values": [{"distance_Å": 0.8, "all_electrons_eV": 269.6, "VASP_eV": {"Mg and Te at 400 eV": 83.66, "Mg_pv and Te at 500 eV": 90.7, "Mg_sv_GW and Te_sv_GW at 900 eV": 272.5}, "error_in_%": {"Mg and Te at 400 eV": -69.0, "Mg_pv and Te at 500 eV": -66.4, "Mg_sv_GW and Te_sv_GW at 900 eV": 1.1}}, {"distance_Å": 0.9, "all_electrons_eV": 167.2, "VASP_eV": {"Mg and Te at 400 eV": 67.71, "Mg_pv and Te at 500 eV": 62.16, "Mg_sv_GW and Te_sv_GW at 900 eV": 166.0}, "error_in_%": {"Mg and Te at 400 eV": -59.5, "Mg_pv and Te at 500 eV": -62.8, "Mg_sv_GW and Te_sv_GW at 900 eV": -0.7}}, {"distance_Å": 1.0, "all_electrons_eV": 106.0, "VASP_eV": {"Mg and Te at 400 eV": 54.76, "Mg_pv and Te at 500 eV": 47.65, "Mg_sv_GW and Te_sv_GW at 900 eV": 106.9}, "error_in_%": {"Mg and Te at 400 eV": -48.4, "Mg_pv and Te at 500 eV": -55.1, "Mg_sv_GW and Te_sv_GW at 900 eV": 0.8}}, {"distance_Å": 1.1, "all_electrons_eV": 69.26, "VASP_eV": {"Mg and Te at 400 eV": 43.95, "Mg_pv and Te at 500 eV": 39.33, "Mg_sv_GW and Te_sv_GW at 900 eV": 71.12}, "error_in_%": {"Mg and Te at 400 eV": -36.6, "Mg_pv and Te at 500 eV": -43.2, "Mg_sv_GW and Te_sv_GW at 900 eV": 2.7}}, {"distance_Å": 1.2, "all_electrons_eV": 46.48, "VASP_eV": {"Mg and Te at 400 eV": 34.64, "Mg_pv and Te at 500 eV": 32.85, "Mg_sv_GW and Te_sv_GW at 900 eV": 47.81}, "error_in_%": {"Mg and Te at 400 eV": -25.5, "Mg_pv and Te at 500 eV": -29.3, "Mg_sv_GW and Te_sv_GW at 900 eV": 2.9}}, {"distance_Å": 1.3, "all_electrons_eV": 31.78, "VASP_eV": {"Mg and Te at 400 eV": 26.56, "Mg_pv and Te at 500 eV": 26.53, "Mg_sv_GW and Te_sv_GW at 900 eV": 32.32}, "error_in_%": {"Mg and Te at 400 eV": -16.4, "Mg_pv and Te at 500 eV": -16.5, "Mg_sv_GW and Te_sv_GW at 900 eV": 1.7}}, {"distance_Å": 1.4, "all_electrons_eV": 21.86, "VASP_eV": {"Mg and Te at 400 eV": 19.65, "Mg_pv and Te at 500 eV": 20.28, "Mg_sv_GW and Te_sv_GW at 900 eV": 22.02}, "error_in_%": {"Mg and Te at 400 eV": -10.1, "Mg_pv and Te at 500 eV": -7.2, "Mg_sv_GW and Te_sv_GW at 900 eV": 0.7}}, {"distance_Å": 1.5, "all_electrons_eV": 14.87, "VASP_eV": {"Mg and Te at 400 eV": 13.94, "Mg_pv and Te at 500 eV": 14.58, "Mg_sv_GW and Te_sv_GW at 900 eV": 14.91}, "error_in_%": {"Mg and Te at 400 eV": -6.2, "Mg_pv and Te at 500 eV": -1.9, "Mg_sv_GW and Te_sv_GW at 900 eV": 0.3}}, {"distance_Å": 1.6, "all_electrons_eV": 9.808, "VASP_eV": {"Mg and Te at 400 eV": 9.405, "Mg_pv and Te at 500 eV": 9.819, "Mg_sv_GW and Te_sv_GW at 900 eV": 9.83}, "error_in_%": {"Mg and Te at 400 eV": -4.1, "Mg_pv and Te at 500 eV": 0.1, "Mg_sv_GW and Te_sv_GW at 900 eV": 0.2}}, {"distance_Å": 1.8, "all_electrons_eV": 3.411, "VASP_eV": {"Mg and Te at 400 eV": 3.337, "Mg_pv and Te at 500 eV": 3.435, "Mg_sv_GW and Te_sv_GW at 900 eV": 3.417}, "error_in_%": {"Mg and Te at 400 eV": -2.2, "Mg_pv and Te at 500 eV": 0.7, "Mg_sv_GW and Te_sv_GW at 900 eV": 0.2}}, {"distance_Å": 2.0, "all_electrons_eV": 0.113, "VASP_eV": {"Mg and Te at 400 eV": 0.111, "Mg_pv and Te at 500 eV": 0.139, "Mg_sv_GW and Te_sv_GW at 900 eV": 0.12}}]}, "notes_on_the_results": {"doubts": ["At 0.4 Å the outermost electron's level is bound by under 1 eV, if at all, so the basis may hold it too tightly."]}, "run_times": ["a free atom's levels in PySCF, in r²SCAN and then Hartree–Fock, to choose its frozen core, 2 runs (1 atoms): 2 to 5 s each on 16 vCPUs (AMD EPYC).", "all-electron runs of a free atom in PySCF: a search of its configurations in r²SCAN, and then LDA, PBE0, ωB97M-V, Hartree–Fock, MP2 and CCSD(T), 2 runs (1 atoms): 10 to 182 s each on 16 vCPUs (AMD EPYC).", "all-electron runs of the pair at each distance in PySCF: a search of its configurations in r²SCAN, and then LDA, PBE0, ωB97M-V, Hartree–Fock, MP2 and CCSD(T) (2 atoms): 2,046 s on 32 vCPUs (AMD EPYC).", "a search of the pair's configurations, in all-electron Hartree–Fock in PySCF (2 atoms): 713 s on 16 vCPUs (AMD EPYC).", "all-electron r²SCAN single points without spin in PySCF, of the pair and its atoms (2 atoms): 105 s on 16 vCPUs (Intel Xeon)."]}